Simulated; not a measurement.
{"formula": "CdFe2I2Br6", "space_group": "P-3", "property": "refractive index and optical absorption", "method": {"name": "r²SCAN+U+rVV10 by independent particles, moved to HSE06's gap, without excitons, local fields, phonons or spin–orbit coupling", "program": "dft", "known_error": "We have no test on magnets, and in our tests on 54 other crystals with direct gaps over 1.2 eV, it missed the refractive index measured below the gap by 3% on average."}, "notes": ["In a magnet one shift for all transitions is crude, and those within an ion's own shell, which colour many such crystals, are missing. Local fields would lower the index and the absorption most for light polarised perpendicular to its layers. In our tests on four layered semiconductors, that index less the one within the layers was 0.2 to 0.6 too high, so a large birefringence may be half the real one, and a small one many times too small or of the wrong sign. If p, d or f levels of I form a band edge, spin–orbit coupling mixes them, which can brighten a weak or forbidden transition, though not one that parity forbids.", "Spin–orbit coupling, which is left out, narrows the band gap by an estimated 0.06 eV, and may move the onsets by as much.", "The onsets share the error of HSE06's gap. In our tests on 44 magnetic insulators of 3d metals, HSE06 missed the measured gap, mostly an edge of absorption, by 0.7 eV on average, and was usually too wide.", "Coordinates of k are in the reciprocal axes of the conventional cell.", "The remaining notes are on the crystal's structure and ground state.", "In our tests on five chlorides and bromides, the gap in r²SCAN with a U was up to 1.5 eV too narrow.", "r²SCAN+U+rVV10 can choose the wrong magnetic order, or give one to a crystal that really has none."], "values": {"refractive_index_at_long_wavelengths": 2.09, "electronic_permittivity": 4.36, "refractive_index_at_589_nm": 3.1, "refractive_index_at_589_nm_by_polarisation": {"across c": 2.31, "along c": 4.25}, "birefringence_at_long_wavelengths": 0.245, "birefringence_at_589_nm": 1.932, "abbe_number": null, "onset_of_direct_absorption_at_1_per_μm_eV": 2.01, "onset_above_band_gap_eV": 0.02, "onset_of_direct_absorption_at_10_per_μm_eV": 2.12, "direct_absorption_at_589_nm_per_μm": 7.4, "efficiency_of_an_ideal_solar_cell_0.5_μm_thick_by_direct_absorption_percent": 22.2}, "structure": {"cell": {"a": 6.735, "c": 9.867}, "sites": [["Cd", "1a", 0, 0, 0], ["Fe", "2d", "1/3", "2/3", 0.2372], ["I", "2d", "1/3", "2/3", 0.4885], ["Br", "6g", -0.0093, 0.3311, 0.1636]], "relaxed_in": "r²SCAN+U+rVV10 (U = 2.5 eV on Fe)", "starting_structure": "a calculated one from the Alexandria database"}, "ground_state": {"method": "r²SCAN+U+rVV10", "program": "dft", "energy_above_hull_meV_per_atom": 150, "magnetic_order": "antiferromagnetic"}, "notes_on_the_results": {"notes": ["Every transition is moved up by 0.67 eV, which makes the least direct gap 2.00 eV, as in HSE06. That is also its band gap, to within 0.02 eV.", "The transition across r²SCAN+U+rVV10's least direct gap, at a point near k = (0.67, −0.33, 0.25), is weak: its Kane energy 2|p|²/m is 0.02 eV, as a mean over polarisations (0.03 across c and 0.00 along c). No transition at that point up to 3.0 eV higher has a mean Kane energy of 1 eV.", "The polarisations' onsets lie close together: their spread, from where one reaches 1 per μm to where all do, is 0.04 eV.", "Up to 9 eV, the mean ε₂, smoothed by 0.1 eV, has peaks of 4.1 at 2.2 eV, 2.4 at 4.2 eV and 1.8 at 6.4 eV.", "Light of 589 nm lies above the direct gap, so the index there is the real part of a complex one, which we haven't tested and which can change fast with the wavelength. The mean index doesn't rise from 656 nm to 486, where it is 2.46 and 1.73, so it has no Abbe number.", "Sunlight (AM1.5G) offers 14.8 mA/cm² above the band gap of 1.99 eV, of which a film 500 nm thick on a mirror, with no reflection at its front, absorbs 14.3. With only the radiative loss of a perfect absorber with that gap, a film's efficiency would be 22.2%."]}, "run_times": {"this_property": ["HSE06 single point with band energies (11 atoms, 18 k-points, bands at 5 k-points, spin-polarised): 51 s on 16 vCPUs (AMD EPYC).", "r²SCAN+U+rVV10 single point with independent-particle optics (11 atoms, 150 k-points, 75-point k-mesh for the optics, 141 bands, k·p interpolation between the k-points, spin-polarised): 96 s on 16 vCPUs (Intel Xeon).", "r²SCAN+U+rVV10 single point with independent-particle optics (11 atoms, 150 k-points, 1 k-point for the optics, 29 empty bands, spin-polarised): 70 s on 16 vCPUs (Intel Xeon).", "Together these used 58 vCPU-minutes."]}}